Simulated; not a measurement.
{"material": "amorphous Sc₀.₈Si₀.₂O₁.₆ on GaN", "family": "amorphous insulators on GaN and silicon carbide", "design": {"channel": "GaN", "host": "Sc", "guest": "Si", "share": 0.2, "nitrogen": 0}, "what": "one periodic stack of amorphous Sc₀.₈Si₀.₂O₁.₆ and GaN(0001), with two interfaces", "formula": "Ga120Sc36H18N120O81Si9", "method": "Quenched from the melt with the learned potential PET-MAD, and partly relaxed in r²SCAN with the channel's inner planes held. The barriers use this stack's line-up, HSE06 edges for the channel, and dielectric-dependent PBE0 edges for the vibrating glass. The channel is two mirrored halves, whose backs are capped with hydrogen and face each other across a gap.", "check_against_measurements": {"summary": "Barriers for holes were compared with 18 photoemission values from three groups, mostly of simple oxides on GaN. A change of insulator within one group's values was 0.63 eV off, against 1.03 eV for predicting no change, but among the metal oxides alone it was hardly better than predicting no change. Barriers for electrons failed the same check (1.6 eV off, no better than no change), and oxynitrides, the interface's own dipole and the other properties are unchecked.", "properties": {"barrier for holes": {"bar": "missed, with an error in a change of 0.63 eV, where 0.5 was allowed and predicting no change gives 1.03", "least_change_taken_as_resolved": "0.65 eV"}}, "failed": {"barrier for electrons": "an error in a change of 1.63 eV, against a bar of 0.50 and 1.60 for predicting no change"}}, "known_limit": "Against 12 measured cases on GaN and SiC, ten of this method's conduction edges were within about 0.8 eV, as often high as low. MgO's was about 3 eV too low, and that of an oxide of Al and Ti 1.5 eV too high. So a change in the barrier for electrons between insulators was no better than predicting none.", "caveats": ["By our own rule, a cell is partly crystallised if its cations' strongest Bragg peak is over half a perfect crystal's. Glassy ones have 0.15 to 0.4 of it, and some lie between.", "The hybrid's gaps of these glasses can miss those of real films by about 2 eV either way. Silica's is 9.9 eV against a measured 8.9 (Afanas'ev and Stesmans, 2000), and MgO's barriers on GaN are 2.3 eV for holes and 0.1 for electrons, against a measured 1.2 and 2.8 (Supardan and colleagues, 2019)."], "quench_ps": 14.1, "partly_crystallised": false, "strongest_bragg_peak_of_the_cations": 0.244, "barriers_ev": {"electrons": 2.146, "holes": 1.187}, "r2scan_gap_at_one_k_point_ev": 2.172, "largest_force_left_ev_angstrom": 0.105, "structure_from_learned_potential": {"lattice_angstrom": [[9.567, 5.524, 0.0], [-9.567, 5.524, 0.0], [0.0, 0.0, 46.584]], "sites_fractional": [["Ga", 0.9936, 0.4937, 0.6021], ["Ga", 0.1607, 0.8264, 0.6014], ["Ga", 0.9918, 0.9909, 0.6009], ["Ga", 0.1711, 0.3291, 0.6023], ["Ga", 0.3272, 0.663, 0.6018], ["Ga", 0.3277, 0.161, 0.601], ["Ga", 0.4965, 0.4985, 0.6], ["Ga", 0.6609, 0.8293, 0.603], ["Ga", 0.4941, 0.9943, 0.6027], ["Ga", 0.6603, 0.328, 0.6022], ["Ga", 0.8269, 0.6619, 0.6009], ["Ga", 0.8265, 0.1616, 0.6012], ["N", 0.1601, 0.6591, 0.5878], ["N", 0.3286, 0.9947, 0.5885], ["N", 0.1605, 0.1592, 0.5881], ["N", 0.3285, 0.4968, 0.588], ["N", 0.496, 0.8302, 0.5885], ["N", 0.4948, 0.329, 0.588], ["N", 0.6635, 0.6664, 0.5876], ["N", 0.8261, 0.9951, 0.588], ["N", 0.6604, 0.1622, 0.5885], ["N", 0.8263, 0.4941, 0.588], ["N", 0.9951, 0.8273, 0.5878], ["N", 0.0004, 0.3279, 0.5898], ["Ga", 0.1659, 0.6656, 0.5464], ["Ga", 0.333, 0.9992, 0.5465], ["Ga", 0.1658, 0.1659, 0.5463], ["Ga", 0.3324, 0.4997, 0.5462], ["Ga", 0.5001, 0.8332, 0.5467], ["Ga", 0.4999, 0.3328, 0.5463], ["Ga", 0.6668, 0.6675, 0.5461], ["Ga", 0.8319, 0.9991, 0.5464], ["Ga", 0.6656, 0.1662, 0.5465], ["Ga", 0.8325, 0.4992, 0.5464], ["Ga", 0.9996, 0.8325, 0.5462], ["Ga", 0.0006, 0.3328, 0.547], ["N", 0.0, 0.5, 0.5328], ["N", 0.1667, 0.8333, 0.5328], ["N", 0.0, 0.0, 0.5328], ["N", 0.1667, 0.3333, 0.5328], ["N", 0.3333, 0.6667, 0.5328], ["N", 0.3333, 0.1667, 0.5328], ["N", 0.5, 0.5, 0.5328], ["N", 0.6667, 0.8333, 0.5328], ["N", 0.5, 0.0, 0.5328], ["N", 0.6667, 0.3333, 0.5328], ["N", 0.8333, 0.6667, 0.5328], ["N", 0.8333, 0.1667, 0.5328], ["Ga", 0.0, 0.5, 0.4908], ["Ga", 0.1667, 0.8333, 0.4908], ["Ga", 0.0, 0.0, 0.4908], ["Ga", 0.1667, 0.3333, 0.4908], ["Ga", 0.3333, 0.6667, 0.4908], ["Ga", 0.3333, 0.1667, 0.4908], ["Ga", 0.5, 0.5, 0.4908], ["Ga", 0.6667, 0.8333, 0.4908], ["Ga", 0.5, 0.0, 0.4908], ["Ga", 0.6667, 0.3333, 0.4908], ["Ga", 0.8333, 0.6667, 0.4908], ["Ga", 0.8333, 0.1667, 0.4908], ["N", 0.1667, 0.6667, 0.4771], ["N", 0.3333, 1.0, 0.4771], ["N", 0.1667, 0.1667, 0.4771], ["N", 0.3333, 0.5, 0.4771], ["N", 0.5, 0.8333, 0.4771], ["N", 0.5, 0.3333, 0.4771], ["N", 0.6667, 0.6667, 0.4771], ["N", 0.8333, 1.0, 0.4771], ["N", 0.6667, 0.1667, 0.4771], ["N", 0.8333, 0.5, 0.4771], ["N", 0.0, 0.8333, 0.4771], ["N", 1.0, 0.3333, 0.4771], ["Ga", 0.1667, 0.6667, 0.435], ["Ga", 0.3333, 1.0, 0.435], ["Ga", 0.1667, 0.1667, 0.435], ["Ga", 0.3333, 0.5, 0.435], ["Ga", 0.5, 0.8333, 0.435], ["Ga", 0.5, 0.3333, 0.435], ["Ga", 0.6667, 0.6667, 0.435], ["Ga", 0.8333, 1.0, 0.435], ["Ga", 0.6667, 0.1667, 0.435], ["Ga", 0.8333, 0.5, 0.435], ["Ga", 0.0, 0.8333, 0.435], ["Ga", 1.0, 0.3333, 0.435], ["N", 0.0, 0.5, 0.4213], ["N", 0.1667, 0.8333, 0.4213], ["N", 0.0, 0.0, 0.4213], ["N", 0.1667, 0.3333, 0.4213], ["N", 0.3333, 0.6667, 0.4213], ["N", 0.3333, 0.1667, 0.4213], ["N", 0.5, 0.5, 0.4213], ["N", 0.6667, 0.8333, 0.4213], ["N", 0.5, 0.0, 0.4213], ["N", 0.6667, 0.3333, 0.4213], ["N", 0.8333, 0.6667, 0.4213], ["N", 0.8333, 0.1667, 0.4213], ["Ga", 0.0, 0.5, 0.3793], ["Ga", 0.1667, 0.8333, 0.3793], ["Ga", 0.0, 0.0, 0.3793], ["Ga", 0.1667, 0.3333, 0.3793], ["Ga", 0.3333, 0.6667, 0.3793], ["Ga", 0.3333, 0.1667, 0.3793], ["Ga", 0.5, 0.5, 0.3793], ["Ga", 0.6667, 0.8333, 0.3793], ["Ga", 0.5, 0.0, 0.3793], ["Ga", 0.6667, 0.3333, 0.3793], ["Ga", 0.8333, 0.6667, 0.3793], ["Ga", 0.8333, 0.1667, 0.3793], ["N", 0.1667, 0.6667, 0.3655], ["N", 0.3333, 1.0, 0.3655], ["N", 0.1667, 0.1667, 0.3655], ["N", 0.3333, 0.5, 0.3655], ["N", 0.5, 0.8333, 0.3655], ["N", 0.5, 0.3333, 0.3655], ["N", 0.6667, 0.6667, 0.3655], ["N", 0.8333, 1.0, 0.3655], ["N", 0.6667, 0.1667, 0.3655], ["N", 0.8333, 0.5, 0.3655], ["N", 0.0, 0.8333, 0.3655], ["N", 1.0, 0.3333, 0.3655], ["H", 0.3333, 1.0, 0.3437], ["H", 0.1667, 0.1667, 0.3437], ["H", 0.3333, 0.5, 0.3437], ["H", 0.5, 0.8333, 0.3437], ["H", 0.6667, 0.6667, 0.3437], ["H", 0.6667, 0.1667, 0.3437], ["H", 0.8333, 0.5, 0.3437], ["H", 0.0, 0.8333, 0.3437], ["H", 1.0, 0.3333, 0.3437], ["Ga", 0.001, 0.4987, 0.0001], ["Ga", 0.1705, 0.8323, 0.9995], ["Ga", 0.0002, 0.9959, 0.998], ["Ga", 0.1631, 0.3325, 0.9971], ["Ga", 0.3371, 0.6658, 0.0009], ["Ga", 0.3352, 0.166, 0.9971], ["Ga", 0.5063, 0.4983, 0.0009], ["Ga", 0.6672, 0.8337, 0.9997], ["Ga", 0.5022, 0.9995, 0.0023], ["Ga", 0.6705, 0.3365, 0.0012], ["Ga", 0.8365, 0.6668, 0.0015], ["Ga", 0.8382, 0.1661, 0.9981], ["N", 0.1693, 0.6638, 0.0136], ["N", 0.3342, 0.0007, 0.0139], ["N", 0.1664, 0.1668, 0.0109], ["N", 0.334, 0.4937, 0.0122], ["N", 0.5019, 0.8323, 0.0149], ["N", 0.5008, 0.3312, 0.0143], ["N", 0.6687, 0.6679, 0.0138], ["N", 0.8355, 0.9999, 0.013], ["N", 0.6736, 0.1699, 0.013], ["N", 0.8364, 0.5011, 0.0146], ["N", 0.002, 0.8329, 0.014], ["N", 0.0017, 0.3311, 0.0137], ["Ga", 0.1669, 0.6665, 0.0555], ["Ga", 0.3328, 0.0004, 0.0555], ["Ga", 0.1665, 0.1666, 0.0542], ["Ga", 0.3327, 0.4981, 0.0552], ["Ga", 0.5004, 0.833, 0.0563], ["Ga", 0.4993, 0.3323, 0.0558], ["Ga", 0.6669, 0.6672, 0.0558], ["Ga", 0.834, 0.0004, 0.0551], ["Ga", 0.6685, 0.1675, 0.0555], ["Ga", 0.8339, 0.5001, 0.0561], ["Ga", 0.0004, 0.8338, 0.0556], ["Ga", 0.0005, 0.3327, 0.0554], ["N", 0.0, 0.5, 0.0695], ["N", 0.1667, 0.8333, 0.0695], ["N", 0.0, 0.0, 0.0695], ["N", 0.1667, 0.3333, 0.0695], ["N", 0.3333, 0.6667, 0.0695], ["N", 0.3333, 0.1667, 0.0695], ["N", 0.5, 0.5, 0.0695], ["N", 0.6667, 0.8333, 0.0695], ["N", 0.5, 0.0, 0.0695], ["N", 0.6667, 0.3333, 0.0695], ["N", 0.8333, 0.6667, 0.0695], ["N", 0.8333, 0.1667, 0.0695], ["Ga", 0.0, 0.5, 0.1115], ["Ga", 0.1667, 0.8333, 0.1115], ["Ga", 0.0, 0.0, 0.1115], ["Ga", 0.1667, 0.3333, 0.1115], ["Ga", 0.3333, 0.6667, 0.1115], ["Ga", 0.3333, 0.1667, 0.1115], ["Ga", 0.5, 0.5, 0.1115], ["Ga", 0.6667, 0.8333, 0.1115], ["Ga", 0.5, 0.0, 0.1115], ["Ga", 0.6667, 0.3333, 0.1115], ["Ga", 0.8333, 0.6667, 0.1115], ["Ga", 0.8333, 0.1667, 0.1115], ["N", 0.1667, 0.6667, 0.1252], ["N", 0.3333, 1.0, 0.1252], ["N", 0.1667, 0.1667, 0.1252], ["N", 0.3333, 0.5, 0.1252], ["N", 0.5, 0.8333, 0.1252], ["N", 0.5, 0.3333, 0.1252], ["N", 0.6667, 0.6667, 0.1252], ["N", 0.8333, 1.0, 0.1252], ["N", 0.6667, 0.1667, 0.1252], ["N", 0.8333, 0.5, 0.1252], ["N", 0.0, 0.8333, 0.1252], ["N", 1.0, 0.3333, 0.1252], ["Ga", 0.1667, 0.6667, 0.1673], ["Ga", 0.3333, 1.0, 0.1673], ["Ga", 0.1667, 0.1667, 0.1673], ["Ga", 0.3333, 0.5, 0.1673], ["Ga", 0.5, 0.8333, 0.1673], ["Ga", 0.5, 0.3333, 0.1673], ["Ga", 0.6667, 0.6667, 0.1673], ["Ga", 0.8333, 1.0, 0.1673], ["Ga", 0.6667, 0.1667, 0.1673], ["Ga", 0.8333, 0.5, 0.1673], ["Ga", 0.0, 0.8333, 0.1673], ["Ga", 1.0, 0.3333, 0.1673], ["N", 0.0, 0.5, 0.181], ["N", 0.1667, 0.8333, 0.181], ["N", 0.0, 0.0, 0.181], ["N", 0.1667, 0.3333, 0.181], ["N", 0.3333, 0.6667, 0.181], ["N", 0.3333, 0.1667, 0.181], ["N", 0.5, 0.5, 0.181], ["N", 0.6667, 0.8333, 0.181], ["N", 0.5, 0.0, 0.181], ["N", 0.6667, 0.3333, 0.181], ["N", 0.8333, 0.6667, 0.181], ["N", 0.8333, 0.1667, 0.181], ["Ga", 0.0, 0.5, 0.223], ["Ga", 0.1667, 0.8333, 0.223], ["Ga", 0.0, 0.0, 0.223], ["Ga", 0.1667, 0.3333, 0.223], ["Ga", 0.3333, 0.6667, 0.223], ["Ga", 0.3333, 0.1667, 0.223], ["Ga", 0.5, 0.5, 0.223], ["Ga", 0.6667, 0.8333, 0.223], ["Ga", 0.5, 0.0, 0.223], ["Ga", 0.6667, 0.3333, 0.223], ["Ga", 0.8333, 0.6667, 0.223], ["Ga", 0.8333, 0.1667, 0.223], ["N", 0.1667, 0.6667, 0.2367], ["N", 0.3333, 1.0, 0.2367], ["N", 0.1667, 0.1667, 0.2367], ["N", 0.3333, 0.5, 0.2367], ["N", 0.5, 0.8333, 0.2367], ["N", 0.5, 0.3333, 0.2367], ["N", 0.6667, 0.6667, 0.2367], ["N", 0.8333, 1.0, 0.2367], ["N", 0.6667, 0.1667, 0.2367], ["N", 0.8333, 0.5, 0.2367], ["N", 0.0, 0.8333, 0.2367], ["N", 1.0, 0.3333, 0.2367], ["H", 0.3333, 1.0, 0.2586], ["H", 0.1667, 0.1667, 0.2586], ["H", 0.3333, 0.5, 0.2586], ["H", 0.5, 0.8333, 0.2586], ["H", 0.6667, 0.6667, 0.2586], ["H", 0.6667, 0.1667, 0.2586], ["H", 0.8333, 0.5, 0.2586], ["H", 0.0, 0.8333, 0.2586], ["H", 1.0, 0.3333, 0.2586], ["O", 0.1486, 0.7986, 0.6402], ["O", 0.9533, 0.7872, 0.6908], ["O", 0.6495, 0.2204, 0.9098], ["O", 0.4773, 0.6146, 0.9071], ["O", 0.6202, 0.535, 0.8055], ["Sc", 0.0282, 0.9365, 0.7715], ["Si", 0.1464, 0.5404, 0.8269], ["Sc", 0.7108, 0.6574, 0.8815], ["O", 0.4594, 0.0112, 0.8076], ["O", 0.6432, 0.3183, 0.6424], ["O", 0.2103, 0.9115, 0.7871], ["O", 0.6022, 0.8522, 0.7621], ["Sc", 0.5994, 0.0528, 0.8832], ["Sc", 0.4948, 0.8455, 0.9383], ["O", 0.9151, 0.6161, 0.8041], ["O", 0.0099, 0.0741, 0.8514], ["O", 0.4187, 0.1736, 0.7735], ["Sc", 0.7894, 0.0023, 0.7676], ["O", 0.0298, 0.7886, 0.7446], ["O", 0.3293, 0.5057, 0.6945], ["O", 0.8107, 0.4917, 0.6881], ["O", 0.2284, 0.034, 0.8487], ["Sc", 0.9862, 0.6503, 0.6629], ["O", 0.5175, 0.0043, 0.9633], ["Si", 0.2799, 0.2452, 0.6639], ["O", 0.543, 0.6188, 0.8528], ["O", 0.3252, 0.16, 0.641], ["O", 0.3593, 0.1793, 0.9586], ["O", 0.43, 0.32, 0.6828], ["O", 0.7003, 0.5092, 0.9132], ["Sc", 0.6152, 0.6804, 0.7749], ["Sc", 0.9148, 0.3216, 0.774], ["Sc", 0.8647, 0.6194, 0.7246], ["O", 0.8372, 0.1277, 0.8019], ["Sc", 0.2725, 0.4884, 0.7685], ["O", 0.6481, 0.1563, 0.686], ["O", 0.3725, 0.36, 0.8313], ["Sc", 0.4768, 0.1418, 0.6686], ["Si", 0.2864, 0.8484, 0.8982], ["O", 0.6892, 0.5672, 0.7476], ["Sc", 0.4754, 0.4828, 0.7188], ["O", 0.356, 0.8568, 0.8654], ["Sc", 0.3038, 0.8116, 0.6668], ["O", 0.1508, 0.3658, 0.9546], ["Sc", 0.0243, 0.9075, 0.8704], ["O", 0.6517, 0.8255, 0.6436], ["Sc", 0.8, 0.3742, 0.8896], ["O", 0.9199, 0.5095, 0.7533], ["O", 0.8802, 0.1767, 0.9576], ["Si", 0.4858, 0.5183, 0.8245], ["Sc", 0.469, 0.6459, 0.6652], ["O", 0.4594, 0.6136, 0.7439], ["Sc", 0.6505, 0.99, 0.6698], ["O", 0.43, 0.5871, 0.7997], ["Sc", 0.1024, 0.6853, 0.7714], ["Si", 0.2887, 0.1955, 0.7643], ["O", 0.4188, 0.9879, 0.9117], ["Sc", 0.6431, 0.4891, 0.6619], ["O", 0.9706, 0.4573, 0.9622], ["O", 0.5367, 0.5061, 0.9593], ["O", 0.204, 0.6908, 0.8103], ["O", 0.6294, 0.6278, 0.6889], ["Sc", 0.0061, 0.8127, 0.9392], ["O", 0.9557, 0.4778, 0.6407], ["O", 0.9611, 0.9777, 0.6398], ["O", 0.1074, 0.4335, 0.799], ["Sc", 0.3692, 0.5142, 0.9403], ["Sc", 0.407, 0.6788, 0.874], ["O", 0.1688, 0.1471, 0.7896], ["Sc", 0.9859, 0.1533, 0.6596], ["O", 0.4041, 0.9416, 0.75], ["O", 0.9771, 0.962, 0.9587], ["O", 0.8183, 0.1591, 0.6413], ["O", 0.6558, 0.974, 0.8463], ["O", 0.1002, 0.3582, 0.7423], ["Sc", 0.6719, 0.1365, 0.8204], ["O", 0.4805, 0.8217, 0.6911], ["O", 0.9417, 0.0033, 0.7426], ["Sc", 0.9757, 0.1758, 0.7215], ["O", 0.8134, 0.6577, 0.641], ["Sc", 0.8204, 0.9645, 0.9343], ["O", 0.3485, 0.3523, 0.7528], ["O", 0.8276, 0.1727, 0.7441], ["O", 0.3787, 0.6663, 0.9625], ["O", 0.5002, 0.5117, 0.639], ["O", 0.9907, 0.3119, 0.6875], ["Sc", 0.7415, 0.477, 0.7835], ["Sc", 0.8206, 0.324, 0.6686], ["Si", 0.6803, 0.5037, 0.9476], ["O", 0.661, 0.3575, 0.9611], ["O", 0.0001, 0.5046, 0.8433], ["O", 0.1486, 0.1438, 0.6855], ["O", 0.2534, 0.5428, 0.8502], ["Sc", 0.1997, 0.1798, 0.8332], ["O", 0.82, 0.6423, 0.9609], ["Sc", 0.1378, 0.9537, 0.7072], ["O", 0.9528, 0.3503, 0.9115], ["Si", 0.9362, 0.611, 0.839], ["O", 0.6538, 0.9421, 0.9086], ["O", 0.3104, 0.7227, 0.9099], ["Si", 0.9876, 0.3401, 0.9448], ["Sc", 0.504, 0.1527, 0.9411], ["O", 0.3345, 0.6739, 0.641], ["O", 0.8076, 0.5478, 0.8618], ["O", 0.1939, 0.3023, 0.643], ["Sc", 0.8201, 0.8269, 0.6674], ["O", 0.7097, 0.2326, 0.8574], ["O", 0.2035, 0.0753, 0.7408], ["Sc", 0.8203, 0.9585, 0.8334], ["O", 0.3083, 0.9806, 0.6879], ["O", 0.138, 0.6563, 0.6894], ["Sc", 0.2604, 0.8867, 0.8312], ["O", 0.8358, 0.008, 0.6865], ["Si", 0.3804, 0.0099, 0.778], ["Sc", 0.4401, 0.7941, 0.7359], ["O", 0.1386, 0.846, 0.9014], ["O", 0.876, 0.8386, 0.9076], ["O", 0.8284, 0.8033, 0.8532], ["O", 0.0562, 0.7694, 0.8463], ["O", 0.8289, 0.866, 0.7916], ["O", 0.4834, 0.9888, 0.6429], ["O", 0.6675, 0.8502, 0.9601], ["Sc", 0.1521, 0.4971, 0.7078], ["O", 0.7399, 0.3038, 0.7919], ["O", 0.2342, 0.6365, 0.7471], ["O", 0.152, 0.8167, 0.9614]]}, "structure_after_r2scan": {"lattice_angstrom": [[9.567, 5.524, 0.0], [-9.567, 5.524, 0.0], [0.0, 0.0, 46.584]], "sites_fractional": [["Ga", 0.9962, 0.4987, 0.6027], ["Ga", 0.1637, 0.8312, 0.6019], ["Ga", 0.9946, 0.9961, 0.6014], ["Ga", 0.174, 0.334, 0.6025], ["Ga", 0.33, 0.6681, 0.6025], ["Ga", 0.3301, 0.1653, 0.6015], ["Ga", 0.4993, 0.5036, 0.6008], ["Ga", 0.6636, 0.8341, 0.6035], ["Ga", 0.497, 0.9992, 0.6032], ["Ga", 0.6628, 0.3332, 0.6029], ["Ga", 0.8299, 0.6669, 0.6014], ["Ga", 0.8294, 0.1665, 0.6018], ["N", 0.1628, 0.6638, 0.5882], ["N", 0.3314, 0.9994, 0.5889], ["N", 0.1634, 0.164, 0.5884], ["N", 0.3315, 0.5018, 0.5884], ["N", 0.4986, 0.8348, 0.5889], ["N", 0.4969, 0.3336, 0.5885], ["N", 0.6663, 0.671, 0.588], ["N", 0.8286, 0.9997, 0.5884], ["N", 0.6631, 0.1671, 0.589], ["N", 0.8287, 0.4987, 0.5884], ["N", 0.9978, 0.8321, 0.5882], ["N", 0.0031, 0.3327, 0.5901], ["Ga", 0.1662, 0.6661, 0.5467], ["Ga", 0.3334, 0.9998, 0.5468], ["Ga", 0.1662, 0.1663, 0.5465], ["Ga", 0.3328, 0.5005, 0.5465], ["Ga", 0.5003, 0.8338, 0.547], ["Ga", 0.5001, 0.3335, 0.5466], ["Ga", 0.6671, 0.668, 0.5464], ["Ga", 0.8321, 0.9995, 0.5466], ["Ga", 0.6658, 0.1667, 0.5468], ["Ga", 0.8326, 0.4998, 0.5467], ["Ga", 0.9998, 0.8331, 0.5464], ["Ga", 0.0009, 0.3335, 0.5472], ["N", 0.0, 0.5, 0.5328], ["N", 0.1667, 0.8333, 0.5328], ["N", 0.0, 0.0, 0.5328], ["N", 0.1667, 0.3333, 0.5328], ["N", 0.3333, 0.6667, 0.5328], ["N", 0.3333, 0.1667, 0.5328], ["N", 0.5, 0.5, 0.5328], ["N", 0.6667, 0.8333, 0.5328], ["N", 0.5, 0.0, 0.5328], ["N", 0.6667, 0.3333, 0.5328], ["N", 0.8333, 0.6667, 0.5328], ["N", 0.8333, 0.1667, 0.5328], ["Ga", 0.0, 0.5, 0.4908], ["Ga", 0.1667, 0.8333, 0.4908], ["Ga", 0.0, 0.0, 0.4908], ["Ga", 0.1667, 0.3333, 0.4908], ["Ga", 0.3333, 0.6667, 0.4908], ["Ga", 0.3333, 0.1667, 0.4908], ["Ga", 0.5, 0.5, 0.4908], ["Ga", 0.6667, 0.8333, 0.4908], ["Ga", 0.5, 0.0, 0.4908], ["Ga", 0.6667, 0.3333, 0.4908], ["Ga", 0.8333, 0.6667, 0.4908], ["Ga", 0.8333, 0.1667, 0.4908], ["N", 0.1667, 0.6667, 0.4771], ["N", 0.3333, 1.0, 0.4771], ["N", 0.1667, 0.1667, 0.4771], ["N", 0.3333, 0.5, 0.4771], ["N", 0.5, 0.8333, 0.4771], ["N", 0.5, 0.3333, 0.4771], ["N", 0.6667, 0.6667, 0.4771], ["N", 0.8333, 1.0, 0.4771], ["N", 0.6667, 0.1667, 0.4771], ["N", 0.8333, 0.5, 0.4771], ["N", 0.0, 0.8333, 0.4771], ["N", 1.0, 0.3333, 0.4771], ["Ga", 0.1667, 0.6667, 0.435], ["Ga", 0.3333, 1.0, 0.435], ["Ga", 0.1667, 0.1667, 0.435], ["Ga", 0.3333, 0.5, 0.435], ["Ga", 0.5, 0.8333, 0.435], ["Ga", 0.5, 0.3333, 0.435], ["Ga", 0.6667, 0.6667, 0.435], ["Ga", 0.8333, 1.0, 0.435], ["Ga", 0.6667, 0.1667, 0.435], ["Ga", 0.8333, 0.5, 0.435], ["Ga", 0.0, 0.8333, 0.435], ["Ga", 1.0, 0.3333, 0.435], ["N", 0.0, 0.5, 0.4213], ["N", 0.1667, 0.8333, 0.4213], ["N", 0.0, 0.0, 0.4213], ["N", 0.1667, 0.3333, 0.4213], ["N", 0.3333, 0.6667, 0.4213], ["N", 0.3333, 0.1667, 0.4213], ["N", 0.5, 0.5, 0.4213], ["N", 0.6667, 0.8333, 0.4213], ["N", 0.5, 0.0, 0.4213], ["N", 0.6667, 0.3333, 0.4213], ["N", 0.8333, 0.6667, 0.4213], ["N", 0.8333, 0.1667, 0.4213], ["Ga", 0.0, 0.5, 0.3793], ["Ga", 0.1667, 0.8333, 0.3793], ["Ga", 0.0, 0.0, 0.3793], ["Ga", 0.1667, 0.3333, 0.3793], ["Ga", 0.3333, 0.6667, 0.3793], ["Ga", 0.3333, 0.1667, 0.3793], ["Ga", 0.5, 0.5, 0.3793], ["Ga", 0.6667, 0.8333, 0.3793], ["Ga", 0.5, 0.0, 0.3793], ["Ga", 0.6667, 0.3333, 0.3793], ["Ga", 0.8333, 0.6667, 0.3793], ["Ga", 0.8333, 0.1667, 0.3793], ["N", 0.1667, 0.6667, 0.3655], ["N", 0.3333, 1.0, 0.3655], ["N", 0.1667, 0.1667, 0.3655], ["N", 0.3333, 0.5, 0.3655], ["N", 0.5, 0.8333, 0.3655], ["N", 0.5, 0.3333, 0.3655], ["N", 0.6667, 0.6667, 0.3655], ["N", 0.8333, 1.0, 0.3655], ["N", 0.6667, 0.1667, 0.3655], ["N", 0.8333, 0.5, 0.3655], ["N", 0.0, 0.8333, 0.3655], ["N", 1.0, 0.3333, 0.3655], ["H", 0.3333, 1.0, 0.3437], ["H", 0.1667, 0.1667, 0.3437], ["H", 0.3333, 0.5, 0.3437], ["H", 0.5, 0.8333, 0.3437], ["H", 0.6667, 0.6667, 0.3437], ["H", 0.6667, 0.1667, 0.3437], ["H", 0.8333, 0.5, 0.3437], ["H", 0.0, 0.8333, 0.3437], ["H", 1.0, 0.3333, 0.3437], ["Ga", 0.0012, 0.4994, 0.0003], ["Ga", 0.1701, 0.8334, 0.9999], ["Ga", 0.001, 0.9977, 0.9983], ["Ga", 0.1639, 0.3329, 0.9982], ["Ga", 0.3368, 0.6656, 0.0017], ["Ga", 0.3371, 0.1677, 0.9976], ["Ga", 0.5072, 0.4999, 0.0015], ["Ga", 0.6691, 0.8348, 0.0002], ["Ga", 0.501, 0.9998, 0.001], ["Ga", 0.6714, 0.339, 0.0011], ["Ga", 0.8381, 0.6691, 0.0016], ["Ga", 0.8392, 0.1677, 0.9983], ["N", 0.1693, 0.6645, 0.0138], ["N", 0.3353, 0.0016, 0.0139], ["N", 0.1679, 0.1676, 0.0113], ["N", 0.335, 0.4943, 0.013], ["N", 0.5029, 0.8343, 0.0146], ["N", 0.5025, 0.3332, 0.0146], ["N", 0.67, 0.6691, 0.0142], ["N", 0.8365, 0.002, 0.0132], ["N", 0.6727, 0.1703, 0.0123], ["N", 0.8375, 0.5028, 0.0147], ["N", 0.0024, 0.8349, 0.0143], ["N", 0.0021, 0.332, 0.0141], ["Ga", 0.1666, 0.6665, 0.0556], ["Ga", 0.3333, 0.0005, 0.0554], ["Ga", 0.167, 0.1669, 0.0543], ["Ga", 0.3329, 0.4982, 0.0555], ["Ga", 0.5007, 0.8339, 0.056], ["Ga", 0.4996, 0.3325, 0.0559], ["Ga", 0.6672, 0.6674, 0.056], ["Ga", 0.8343, 0.0008, 0.0551], ["Ga", 0.6682, 0.1674, 0.0551], ["Ga", 0.8341, 0.5004, 0.0561], ["Ga", 0.0005, 0.8341, 0.0557], ["Ga", 0.0003, 0.3328, 0.0555], ["N", 0.0, 0.5, 0.0695], ["N", 0.1667, 0.8333, 0.0695], ["N", 0.0, 0.0, 0.0695], ["N", 0.1667, 0.3333, 0.0695], ["N", 0.3333, 0.6667, 0.0695], ["N", 0.3333, 0.1667, 0.0695], ["N", 0.5, 0.5, 0.0695], ["N", 0.6667, 0.8333, 0.0695], ["N", 0.5, 0.0, 0.0695], ["N", 0.6667, 0.3333, 0.0695], ["N", 0.8333, 0.6667, 0.0695], ["N", 0.8333, 0.1667, 0.0695], ["Ga", 0.0, 0.5, 0.1115], ["Ga", 0.1667, 0.8333, 0.1115], ["Ga", 0.0, 0.0, 0.1115], ["Ga", 0.1667, 0.3333, 0.1115], ["Ga", 0.3333, 0.6667, 0.1115], ["Ga", 0.3333, 0.1667, 0.1115], ["Ga", 0.5, 0.5, 0.1115], ["Ga", 0.6667, 0.8333, 0.1115], ["Ga", 0.5, 0.0, 0.1115], ["Ga", 0.6667, 0.3333, 0.1115], ["Ga", 0.8333, 0.6667, 0.1115], ["Ga", 0.8333, 0.1667, 0.1115], ["N", 0.1667, 0.6667, 0.1252], ["N", 0.3333, 1.0, 0.1252], ["N", 0.1667, 0.1667, 0.1252], ["N", 0.3333, 0.5, 0.1252], ["N", 0.5, 0.8333, 0.1252], ["N", 0.5, 0.3333, 0.1252], ["N", 0.6667, 0.6667, 0.1252], ["N", 0.8333, 1.0, 0.1252], ["N", 0.6667, 0.1667, 0.1252], ["N", 0.8333, 0.5, 0.1252], ["N", 0.0, 0.8333, 0.1252], ["N", 1.0, 0.3333, 0.1252], ["Ga", 0.1667, 0.6667, 0.1673], ["Ga", 0.3333, 1.0, 0.1673], ["Ga", 0.1667, 0.1667, 0.1673], ["Ga", 0.3333, 0.5, 0.1673], ["Ga", 0.5, 0.8333, 0.1673], ["Ga", 0.5, 0.3333, 0.1673], ["Ga", 0.6667, 0.6667, 0.1673], ["Ga", 0.8333, 1.0, 0.1673], ["Ga", 0.6667, 0.1667, 0.1673], ["Ga", 0.8333, 0.5, 0.1673], ["Ga", 0.0, 0.8333, 0.1673], ["Ga", 1.0, 0.3333, 0.1673], ["N", 0.0, 0.5, 0.181], ["N", 0.1667, 0.8333, 0.181], ["N", 0.0, 0.0, 0.181], ["N", 0.1667, 0.3333, 0.181], ["N", 0.3333, 0.6667, 0.181], ["N", 0.3333, 0.1667, 0.181], ["N", 0.5, 0.5, 0.181], ["N", 0.6667, 0.8333, 0.181], ["N", 0.5, 0.0, 0.181], ["N", 0.6667, 0.3333, 0.181], ["N", 0.8333, 0.6667, 0.181], ["N", 0.8333, 0.1667, 0.181], ["Ga", 0.0, 0.5, 0.223], ["Ga", 0.1667, 0.8333, 0.223], ["Ga", 0.0, 0.0, 0.223], ["Ga", 0.1667, 0.3333, 0.223], ["Ga", 0.3333, 0.6667, 0.223], ["Ga", 0.3333, 0.1667, 0.223], ["Ga", 0.5, 0.5, 0.223], ["Ga", 0.6667, 0.8333, 0.223], ["Ga", 0.5, 0.0, 0.223], ["Ga", 0.6667, 0.3333, 0.223], ["Ga", 0.8333, 0.6667, 0.223], ["Ga", 0.8333, 0.1667, 0.223], ["N", 0.1667, 0.6667, 0.2367], ["N", 0.3333, 1.0, 0.2367], ["N", 0.1667, 0.1667, 0.2367], ["N", 0.3333, 0.5, 0.2367], ["N", 0.5, 0.8333, 0.2367], ["N", 0.5, 0.3333, 0.2367], ["N", 0.6667, 0.6667, 0.2367], ["N", 0.8333, 1.0, 0.2367], ["N", 0.6667, 0.1667, 0.2367], ["N", 0.8333, 0.5, 0.2367], ["N", 0.0, 0.8333, 0.2367], ["N", 1.0, 0.3333, 0.2367], ["H", 0.3333, 1.0, 0.2586], ["H", 0.1667, 0.1667, 0.2586], ["H", 0.3333, 0.5, 0.2586], ["H", 0.5, 0.8333, 0.2586], ["H", 0.6667, 0.6667, 0.2586], ["H", 0.6667, 0.1667, 0.2586], ["H", 0.8333, 0.5, 0.2586], ["H", 0.0, 0.8333, 0.2586], ["H", 1.0, 0.3333, 0.2586], ["O", 0.1558, 0.8105, 0.6407], ["O", 0.9608, 0.8004, 0.6916], ["O", 0.6791, 0.2306, 0.9131], ["O", 0.4586, 0.6227, 0.9102], ["O", 0.6349, 0.5557, 0.8077], ["Sc", 0.0397, 0.9542, 0.7722], ["Si", 0.1592, 0.556, 0.8277], ["Sc", 0.7301, 0.6744, 0.8808], ["O", 0.4717, 0.027, 0.8084], ["O", 0.6498, 0.33, 0.6432], ["O", 0.223, 0.9277, 0.7876], ["O", 0.6134, 0.867, 0.7631], ["Sc", 0.6126, 0.0697, 0.8845], ["Sc", 0.4974, 0.8343, 0.9396], ["O", 0.9286, 0.6349, 0.8052], ["O", 0.0252, 0.0948, 0.852], ["O", 0.4305, 0.1895, 0.7746], ["Sc", 0.8005, 0.0184, 0.7682], ["O", 0.0391, 0.8048, 0.7455], ["O", 0.3378, 0.5227, 0.696], ["O", 0.8189, 0.5044, 0.689], ["O", 0.2408, 0.0504, 0.849], ["Sc", 0.9938, 0.663, 0.6636], ["O", 0.5086, 0.9996, 0.9616], ["Si", 0.2862, 0.2552, 0.6642], ["O", 0.5539, 0.6379, 0.8551], ["O", 0.3317, 0.1697, 0.6416], ["O", 0.3664, 0.1849, 0.9594], ["O", 0.4353, 0.3316, 0.6834], ["O", 0.7, 0.5186, 0.9135], ["Sc", 0.6268, 0.6962, 0.7761], ["Sc", 0.9258, 0.336, 0.7755], ["Sc", 0.8745, 0.6344, 0.7256], ["O", 0.8487, 0.1451, 0.8026], ["Sc", 0.2837, 0.5042, 0.7695], ["O", 0.6558, 0.1685, 0.6866], ["O", 0.3888, 0.3787, 0.8338], ["Sc", 0.484, 0.1538, 0.6693], ["Si", 0.2993, 0.8806, 0.8978], ["O", 0.7017, 0.5856, 0.7492], ["Sc", 0.4837, 0.4987, 0.7196], ["O", 0.3635, 0.8684, 0.8655], ["Sc", 0.3111, 0.8245, 0.6674], ["O", 0.1509, 0.3627, 0.9561], ["Sc", 0.038, 0.9271, 0.8703], ["O", 0.6581, 0.8363, 0.6442], ["Sc", 0.8156, 0.3853, 0.8908], ["O", 0.9316, 0.5274, 0.7546], ["O", 0.8805, 0.1779, 0.9577], ["Si", 0.4988, 0.5375, 0.8265], ["Sc", 0.4761, 0.6584, 0.6658], ["O", 0.4702, 0.6289, 0.7453], ["Sc", 0.6579, 0.0021, 0.6703], ["O", 0.4412, 0.6024, 0.8012], ["Sc", 0.1132, 0.7016, 0.7721], ["Si", 0.3008, 0.2111, 0.765], ["O", 0.4257, 0.0352, 0.9062], ["Sc", 0.6508, 0.5014, 0.6627], ["O", 0.9721, 0.4569, 0.9625], ["O", 0.5384, 0.5112, 0.9602], ["O", 0.2152, 0.7054, 0.8108], ["O", 0.6366, 0.64, 0.6897], ["Sc", 0.0102, 0.8223, 0.9389], ["O", 0.963, 0.4903, 0.6413], ["O", 0.9685, 0.9898, 0.6404], ["O", 0.1205, 0.4473, 0.8003], ["Sc", 0.3634, 0.5055, 0.9418], ["Sc", 0.4137, 0.6981, 0.8759], ["O", 0.1822, 0.1637, 0.7905], ["Sc", 0.9928, 0.1655, 0.6602], ["O", 0.419, 0.9582, 0.7509], ["O", 0.9788, 0.9679, 0.9591], ["O", 0.8249, 0.1702, 0.6419], ["O", 0.6727, 0.9954, 0.8474], ["O", 0.1111, 0.3743, 0.7433], ["Sc", 0.6833, 0.1541, 0.8217], ["O", 0.4889, 0.8343, 0.6916], ["O", 0.9547, 0.0218, 0.7433], ["Sc", 0.9855, 0.1922, 0.7222], ["O", 0.8201, 0.6687, 0.6416], ["Sc", 0.8221, 0.9691, 0.9343], ["O", 0.3602, 0.3684, 0.7539], ["O", 0.8387, 0.1897, 0.7451], ["O", 0.3743, 0.6596, 0.9636], ["O", 0.5075, 0.5234, 0.6397], ["O", 0.9989, 0.326, 0.6881], ["Sc", 0.7542, 0.4955, 0.785], ["Sc", 0.8286, 0.3369, 0.6694], ["Si", 0.6826, 0.512, 0.9478], ["O", 0.6644, 0.3663, 0.9614], ["O", 0.0125, 0.52, 0.844], ["O", 0.1557, 0.1551, 0.686], ["O", 0.2645, 0.5592, 0.8515], ["Sc", 0.2151, 0.1986, 0.834], ["O", 0.8225, 0.6496, 0.9612], ["Sc", 0.1457, 0.9685, 0.7079], ["O", 0.9699, 0.3573, 0.9116], ["Si", 0.9516, 0.6284, 0.8399], ["O", 0.6497, 0.9404, 0.9091], ["O", 0.324, 0.7613, 0.9123], ["Si", 0.9911, 0.3407, 0.9452], ["Sc", 0.5126, 0.1625, 0.9408], ["O", 0.3406, 0.6846, 0.6416], ["O", 0.8252, 0.5673, 0.8633], ["O", 0.2004, 0.3124, 0.6434], ["Sc", 0.8282, 0.8397, 0.6679], ["O", 0.7185, 0.2493, 0.859], ["O", 0.2163, 0.0914, 0.7414], ["Sc", 0.8355, 0.9801, 0.8337], ["O", 0.3159, 0.9928, 0.6887], ["O", 0.1453, 0.6714, 0.6904], ["Sc", 0.2726, 0.9024, 0.8314], ["O", 0.8438, 0.0208, 0.6871], ["Si", 0.3933, 0.0261, 0.7787], ["Sc", 0.4514, 0.8086, 0.7367], ["O", 0.1478, 0.8699, 0.9018], ["O", 0.8799, 0.8478, 0.9076], ["O", 0.8442, 0.8229, 0.8529], ["O", 0.0713, 0.7857, 0.8475], ["O", 0.8433, 0.8854, 0.7922], ["O", 0.4903, 0.0003, 0.6435], ["O", 0.6726, 0.8502, 0.9608], ["Sc", 0.1596, 0.5123, 0.709], ["O", 0.7552, 0.3245, 0.7939], ["O", 0.2447, 0.6519, 0.7481], ["O", 0.1484, 0.8185, 0.962]]}, "definitions": "The barrier for holes is the channel's valence edge less the insulator's, and that for electrons is the insulator's conduction edge less the channel's. By our own rule, the glass's valence edge passes over one filled level for every 20 anions, which in oxides usually puts it 0.2 to 0.7 eV under the highest, and with nitrogen can put it further. Its conduction edge passes over up to as many empty levels that are spread over fewer than ten atoms.", "run_times": ["r²SCAN and HSE06 on the channel's crystal (4 atoms): 11 s on 16 vCPUs (Intel Xeon).", "melt, quench and vibrations of the glass with PET-MAD, 6 runs (104 atoms): 2,207 to 3,698 s each on 4 vCPUs (AMD EPYC).", "r²SCAN relaxation of the glass in the DFT code, 6 runs (104 atoms): 106 to 353 s each on 16 vCPUs (AMD EPYC, Intel Xeon).", "levels of the glass in the DFT code, once with HSE06 and twice with dielectric-dependent PBE0, 6 runs (104 atoms): 241 to 476 s each on 16 vCPUs (AMD EPYC, Intel Xeon).", "melt and quench of the insulator on the channel with PET-MAD, 10 runs (294 atoms): 1,360 to 2,120 s each on 16 vCPUs (AMD EPYC).", "r²SCAN relaxation of the stack in the DFT code, 10 runs (384 atoms): 360 to 620 s each on 16 vCPUs (AMD EPYC)."]}